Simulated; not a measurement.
{"formula": "Ca(HF2)2", "space_group": "Fddd", "property": "Bader charges", "method": {"name": "r²SCAN, with Bader's analysis of the density", "program": "our DFT code", "known_error": "In our tests on over 100 crystals, our DFT code's and VASP's mean charges of an element differed by 0.01 e in the median, and by about 0.3 e at most, in perchlorates, where our DFT code's match a calculation with all the electrons."}, "notes": ["A Bader charge is not an oxidation state: in a salt it's usually smaller, and in an alloy it also counts how the atoms share the space.", "Our own script averages the atoms' charges, and gives any maximum of the density on a bond between two like atoms of a non-metal or metalloid to those atoms.", "The remaining notes are on the crystal's structure and ground state.", "The gap of a halide in r²SCAN is typically 25 to 35% too narrow, by our tests."], "values": {"mean_charges_e": {"Ca": 1.72, "H": 0.74, "F": -0.8}, "mean_basin_volumes_Å3": {"Ca": 11.3, "H": 0.8, "F": 15.2}}, "structure": {"origin_choice": 2, "cell": {"a": 5.543, "b": 10.102, "c": 10.517}, "sites": [["Ca", "8a", 0.125, 0.125, 0.125], ["H", "16g", 0.125, 0.125, 0.5053], ["F", "32h", 0.0359, 0.3054, 0.9932]], "relaxed_in": "r²SCAN", "starting_structure": "a calculated one from the Materials Project"}, "ground_state": {"method": "r²SCAN", "program": "our DFT code", "energy_above_hull_meV_per_atom": 0, "magnetic_order": "none"}, "run_times": {"this_property": ["Our DFT code, r²SCAN single point with Bader charges (14 atoms, 256 k-points): 9 s on 4 vCPUs (AMD EPYC)."]}}